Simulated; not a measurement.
{"formula": "C16H22O14P4Pr2", "space_group": "P-1", "property": "electric field gradients and quadrupole couplings", "method": {"name": "r²SCAN+rVV10", "program": "our DFT code", "known_error": "In our tests on 74 crystals, 83 quadrupole couplings of various elements lay typically 10% from the measured ones, and within 25% four times in five, though small ones can be far off."}, "notes": ["The gradients are for atoms at rest. Vzz is the tensor's principal value of largest size. A coupling is the size of eQVzz/h, for the isotope's tabulated quadrupole moment Q (Stone, IAEA, INDC(NDS)-0833, 2021). A site's number counts its element's sites in the structure's order.", "Our tests had no ²H. Where water or a CH₃, NH₃ or NH₄ group turns, a measured coupling is an average, and can be far smaller.", "Any hyperfine field from the 4f moments of Pr is left out.", "The remaining notes are on the crystal's structure and ground state.", "Pr is calculated as trivalent, with its 4f electrons held in the core, so their moment and levels are left out. Its PAW file is pslibrary's, regenerated with an added f projector that was set by agreement with VASP.", "Pr's filled 4f level can really lie above the anions' bands, and narrow the gap greatly.", "The gap in r²SCAN+rVV10 is usually too narrow, unless a real 4f level lies inside it."], "caution": "Some of these results are doubtful; see the notes after them.", "structure": {"cell": {"a": 5.63, "b": 9.496, "c": 11.559, "alpha": 73.36, "beta": 80.06, "gamma": 77.74}, "sites": [["Pr", "2i", 0.1531, 0.1808, 0.4865], ["H", "2i", 0.1021, 0.6845, 0.1999], ["H", "2i", 0.1613, 0.7194, 0.8542], ["H", "2i", 0.1947, 0.2326, 0.838], ["H", "2i", 0.2165, 0.0363, 0.1557], ["H", "2i", 0.3338, 0.4735, 0.1227], ["H", "2i", 0.3307, 0.6943, 0.3663], ["H", "2i", 0.3502, 0.858, 0.3613], ["H", "2i", 0.3941, 0.338, 0.9625], ["H", "2i", 0.4316, 0.8862, 0.016], ["H", "2i", 0.439, 0.7611, 0.8718], ["H", "2i", 0.4783, 0.5679, 0.6705], ["C", "2i", 0.0331, 0.4209, 0.9109], ["C", "2i", 0.0705, 0.3394, 0.8145], ["C", "2i", 0.12, 0.0213, 0.0876], ["C", "2i", 0.1254, 0.9137, 0.9192], ["C", "2i", 0.1875, 0.485, 0.0687], ["C", "2i", 0.22, 0.408, 0.9801], ["C", "2i", 0.2415, 0.9366, 0.0081], ["C", "2i", 0.2595, 0.812, 0.8418], ["P", "2i", 0.1934, 0.4457, 0.6695], ["P", "2i", 0.3251, 0.874, 0.6784], ["O", "2i", 0.041, 0.5993, 0.6394], ["O", "2i", 0.0861, 0.9241, 0.6183], ["O", "2i", 0.2225, 0.3522, 0.5809], ["O", "2i", 0.234, 0.7905, 0.3731], ["O", "2i", 0.4673, 0.0054, 0.6325], ["O", "2i", 0.4612, 0.4602, 0.687], ["O", "2i", 0.4896, 0.7384, 0.6435]], "relaxed_in": "r²SCAN+rVV10", "starting_structure": "a measured one from the Crystallography Open Database"}, "values": {"sites": {"Pr": {"Vzz_1e21_V_per_m2": null}, "H1": {"Vzz_1e21_V_per_m2": 2.74, "asymmetry": 0.04, "isotope": "2H", "quadrupole_coupling_size_MHz": 0.189, "highest_NQR_line_MHz": 0.143}, "H2": {"Vzz_1e21_V_per_m2": 2.65, "asymmetry": 0.04, "isotope": "2H", "quadrupole_coupling_size_MHz": 0.183, "highest_NQR_line_MHz": 0.139}, "H3": {"Vzz_1e21_V_per_m2": 2.74, "asymmetry": 0.04, "isotope": "2H", "quadrupole_coupling_size_MHz": 0.189, "highest_NQR_line_MHz": 0.144}, "H4": {"Vzz_1e21_V_per_m2": 2.85, "asymmetry": 0.07, "isotope": "2H", "quadrupole_coupling_size_MHz": 0.197, "highest_NQR_line_MHz": 0.151}, "H5": {"Vzz_1e21_V_per_m2": 2.84, "asymmetry": 0.07, "isotope": "2H", "quadrupole_coupling_size_MHz": 0.196, "highest_NQR_line_MHz": 0.151}, "H6": {"Vzz_1e21_V_per_m2": 3.63, "asymmetry": 0.14, "isotope": "2H", "quadrupole_coupling_size_MHz": 0.251, "highest_NQR_line_MHz": 0.197}, "H7": {"Vzz_1e21_V_per_m2": 3.59, "asymmetry": 0.12, "isotope": "2H", "quadrupole_coupling_size_MHz": 0.248, "highest_NQR_line_MHz": 0.194}, "H8": {"Vzz_1e21_V_per_m2": 2.9, "asymmetry": 0.07, "isotope": "2H", "quadrupole_coupling_size_MHz": 0.2, "highest_NQR_line_MHz": 0.153}, "H9": {"Vzz_1e21_V_per_m2": 2.88, "asymmetry": 0.07, "isotope": "2H", "quadrupole_coupling_size_MHz": 0.199, "highest_NQR_line_MHz": 0.153}, "H10": {"Vzz_1e21_V_per_m2": 2.76, "asymmetry": 0.05, "isotope": "2H", "quadrupole_coupling_size_MHz": 0.191, "highest_NQR_line_MHz": 0.145}, "H11": {"Vzz_1e21_V_per_m2": 2.55, "asymmetry": 0.12, "isotope": "2H", "quadrupole_coupling_size_MHz": 0.176, "highest_NQR_line_MHz": 0.138}, "C1": {"Vzz_1e21_V_per_m2": 2.65, "asymmetry": 0.46}, "C2": {"Vzz_1e21_V_per_m2": 0.53, "asymmetry": 0.55}, "C3": {"Vzz_1e21_V_per_m2": 2.76, "asymmetry": 0.14}, "C4": {"Vzz_1e21_V_per_m2": 2.53, "asymmetry": 0.62}, "C5": {"Vzz_1e21_V_per_m2": 2.77, "asymmetry": 0.15}, "C6": {"Vzz_1e21_V_per_m2": 2.64, "asymmetry": 0.25}, "C7": {"Vzz_1e21_V_per_m2": 2.7, "asymmetry": 0.19}, "C8": {"Vzz_1e21_V_per_m2": 0.52, "asymmetry": 0.67}, "P1": {"Vzz_1e21_V_per_m2": 4.42, "asymmetry": 0.15}, "P2": {"Vzz_1e21_V_per_m2": -2.43, "asymmetry": 0.53}, "O1": {"Vzz_1e21_V_per_m2": 8.15, "asymmetry": 0.09, "Vzz_axis": "towards a neighbouring P", "isotope": "17O", "quadrupole_coupling_size_MHz": 5.05, "highest_NQR_line_MHz": 1.51}, "O2": {"Vzz_1e21_V_per_m2": 7.67, "asymmetry": 0.06, "Vzz_axis": "towards a neighbouring P", "isotope": "17O", "quadrupole_coupling_size_MHz": 4.75, "highest_NQR_line_MHz": 1.42}, "O3": {"Vzz_1e21_V_per_m2": 7.97, "asymmetry": 0.05, "Vzz_axis": "towards a neighbouring P", "isotope": "17O", "quadrupole_coupling_size_MHz": 4.93, "highest_NQR_line_MHz": 1.48}, "O4": {"Vzz_1e21_V_per_m2": -13.9, "asymmetry": 0.78, "Vzz_axis": "at 87° to the line to its nearest atom, an H", "isotope": "17O", "quadrupole_coupling_size_MHz": 8.58, "highest_NQR_line_MHz": 2.35}, "O5": {"Vzz_1e21_V_per_m2": 7.47, "asymmetry": 0.08, "Vzz_axis": "towards a neighbouring P", "isotope": "17O", "quadrupole_coupling_size_MHz": 4.62, "highest_NQR_line_MHz": 1.38}, "O6": {"Vzz_1e21_V_per_m2": 10.7, "asymmetry": 0.86, "Vzz_axis": "at 35° to the line to its nearest atom, an H", "isotope": "17O", "quadrupole_coupling_size_MHz": 6.6, "highest_NQR_line_MHz": 1.79}, "O7": {"Vzz_1e21_V_per_m2": 7.71, "asymmetry": 0.22, "Vzz_axis": "towards a neighbouring P", "isotope": "17O", "quadrupole_coupling_size_MHz": 4.77, "highest_NQR_line_MHz": 1.42}}}, "ground_state": {"method": "r²SCAN+rVV10", "program": "our DFT code", "energy_above_hull_meV_per_atom": 95, "magnetic_order_without_4f_moments": "none"}, "notes_on_the_results": {"notes": ["In 10²¹ V/m², Vzz comes out as −10.5 (asymmetry 0.84) at Pr. That isn't given as a value, since the 4f electrons are frozen as a round shell, which leaves out their own gradient.", "By Löwdin's projections, O1's p orbital along the axis of Vzz holds 1.55 electrons, and the two across it 1.78 each on average; O4's p orbital along the axis of Vzz holds 1.93 electrons, and the two across it 1.56 each on average; O6's p orbital along the axis of Vzz holds 1.48 electrons, and the two across it 1.80 each on average. These counts move charge from anions to cations, so they compare only between sites with like neighbours, and to about 0.03 electron. In our tests such counts followed large changes of a gradient, but not always those of about 10%.", "Where the asymmetry is near 1, Vzz's sign and axis say little."]}, "run_times": {"this_property": ["Our DFT code, r²SCAN+rVV10 single point with electric field gradients (58 atoms, 80 k-points): 30 s on 16 vCPUs (AMD EPYC).", "Our DFT code, r²SCAN+rVV10 single point (58 atoms, 80 k-points): 49 s on 16 vCPUs (AMD EPYC).", "Together these used 21 vCPU-minutes."]}}